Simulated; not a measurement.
{"formula": "LiBaF3", "space_group": "Pm-3m", "property": "relaxed structure and ground state", "method": {"name": "RPBE", "program": "dft", "in_general": "The crystal is relaxed with density functional theory in a plane-wave PAW code, using RPBE, a GGA functional, with spin. DFT starts from a learned potential's guess (PET-MAD or PET-OMat) where that lies near the starting structure, and from the starting structure too where the guess goes far. A few collinear magnetic orders are tried wherever a moment survives, and the relaxation keeps the starting symmetry unless such an order lowers it. All this is at 0 K, for perfectly ordered crystals, without zero-point energy, spin–orbit coupling, a Hubbard U or long-range dispersion forces."}, "structure": {"cell": {"a": 4.12}, "sites": [["Li", "1a", 0, 0, 0], ["Ba", "1b", 0.5, 0.5, 0.5], ["F", "3d", 0.5, 0, 0]], "relaxed_in": "RPBE", "starting_structure": "a calculated one from the Materials Project", "before_relaxation": {"space_group": "Pm-3m", "cell": {"a": 3.989}, "sites": [["Li", "1a", 0, 0, 0], ["Ba", "1b", 0.5, 0.5, 0.5], ["F", "3d", 0.5, 0, 0]]}}, "values": {"volume_Å3_per_atom": 13.98, "density_g_per_cm3": 4.78, "formation_energy_eV_per_atom": -3.356, "band_gap_eV": 6.68, "least_direct_gap_eV": 6.68, "magnetic_order": "none"}, "notes_on_the_results": {"notes": ["Relaxed LiBaF₃: space group Pm-3m, 5 atoms in the primitive cell, 13.98 Å³ per atom, 4.78 g/cm³", "Neighbours: Li has 6 F at 2.06 Å [LiF₆ octahedron]. Ba has 12 F at 2.91 Å [BaF₁₂ cuboctahedron]. F has 2 Li at 2.06 Å (180° apart) and 4 Ba at 2.91 Å. The shortest Li–Ba distance is 3.57 Å.", "Formation energy: −3.356 eV per atom, from bcc Li (space group Im-3m), bcc Ba (space group Im-3m) and F₂ molecules.", "Magnetism: no moments survive from a start with parallel spins.", "Band gap (RPBE): 6.68 eV, direct, at Γ."]}, "run_times": {"this_calculation": ["RPBE single point, 2 runs (5 atoms): 2 s (128 k-points, spin-polarised) and 3 s (9×9×9 k-mesh) on 4 vCPUs (AMD EPYC).", "RPBE relaxation (5 atoms, 128 k-points, 5 steps): 3 s on 4 vCPUs (AMD EPYC).", "RPBE single point with band energies, 2 runs (5 atoms, 128 k-points): 2 s (bands at 9 k-points) and 3 s (bands at 48 k-points) on 4 vCPUs (AMD EPYC).", "Together these used 52 vCPU-seconds."]}}